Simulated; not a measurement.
{"formula": "LaC2", "space_group": "I4/mmm", "property": "relaxed structure and ground state", "method": {"name": "r²SCAN+D4", "program": "dft", "in_general": "The crystal is relaxed with density functional theory in a plane-wave PAW code, using r²SCAN+D4, with spin. That is r²SCAN, a meta-GGA functional, with the D4 correction for dispersion forces. DFT starts from a learned potential's guess (PET-MAD or PET-OMat) where that lies near the starting structure, and from the starting structure too where the guess goes far. A few collinear magnetic orders are tried wherever a moment survives, and the relaxation keeps the starting symmetry unless such an order lowers it. All this is at 0 K, for perfectly ordered crystals, without zero-point energy, spin–orbit coupling or a Hubbard U. D4 adds an attraction between pairs of atoms, whose strength goes by their elements, their numbers of neighbours and their estimated charges, and a term for triples. For many elements the pairs' strength can change abruptly with the number of neighbours, which put steps of up to 40 meV per atom in the energies of their measured crystals as we scaled the cells. Such steps turned up with Be, Na, Mg, K, Ca, Cr, Mn, Fe, Co, Ni, Rb, Sr, Tc, Ru, Pd, In, Sn, Cs, Ba, Eu, Re, Os, Tl and Pb, though seldom with some of them. Smaller ones, of up to about 7 meV per atom, also turned up with some of the other elements, most often Mo and W."}, "values": {"volume_Å3_per_atom": 16.98, "density_g_per_cm3": 5.31, "formation_energy_eV_per_atom": -0.327, "band_gap_eV": 0.0, "magnetic_order": "none"}, "structure": {"cell": {"a": 3.939, "c": 6.564}, "sites": [["La", "2a", 0, 0, 0], ["C", "4e", 0, 0, 0.402]], "relaxed_in": "r²SCAN+D4", "starting_structure": "a measured one from the Crystallography Open Database", "before_relaxation": {"space_group": "I4/mmm", "cell": {"a": 3.934, "c": 6.572}, "sites": [["La", "2a", 0, 0, 0], ["C", "4e", 0, 0, 0.403]]}}, "measured": ["Measured at an unlisted temperature: a = 3.934 Å and c = 6.572 Å (Atoji et al., Journal of the American Chemical Society 80, 1804, 1958; COD 4124622). The relaxed volume is 0.1% larger. In the measured cell, the relaxed fractional coordinates put every atom within 0.01 Å of its measured place."], "notes_on_the_results": {"notes": ["Relaxed LaC₂: space group I4/mmm, 3 atoms in the primitive cell, 16.98 Å³ per atom, 5.31 g/cm³", "Neighbours: La has 10 C (2 at 2.64 and 8 at 2.86 Å) and 4 La at 3.94 Å. C has 1 C at 1.29 Å and 5 La (1 at 2.64 and 4 at 2.86 Å).", "Formation energy: −0.327 eV per atom, from double hcp La (space group P6_3/mmc) and graphite (space group P6_3/mmc).", "Magnetism: no moments. No lower state came from starting with parallel spins.", "Band gap (r²SCAN+D4): none, so it is a metal. The density of states at the Fermi level, averaged over about 0.1 eV, is 0.33 per eV per atom."]}, "run_times": {"this_calculation": ["r²SCAN+D4 single point, 4 runs (3 atoms): from 3 s (200 k-points, spin-polarised) to 3 s (600 k-points, spin-polarised, light settings) on 4 vCPUs (AMD EPYC), summing to 12 s.", "r²SCAN+D4 relaxation (3 atoms, 800 k-points, 6 steps): 5 s on 4 vCPUs (AMD EPYC).", "r²SCAN+D4 relaxation (3 atoms, 4,500 k-points, 5 steps): 9 s on 16 vCPUs (Intel Xeon).", "r²SCAN+D4 single point with band energies (3 atoms, 800 k-points, bands at 349 k-points): 5 s on 4 vCPUs (AMD EPYC).", "Together these used 3.9 vCPU-minutes."]}}